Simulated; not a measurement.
{"series": "on bare Rh(111): a precursor of Al dissociates at its bond to Me", "what_changes": "the rest of the precursor", "about": "These values are gathered from the members' own records, and the series may have further members that aren't given here. A pair of members is compared in the methods that have both. The methods disagree on it if two put it in opposite orders, each by more than any stated margin, and it's otherwise too close to tell if one is within that margin. Signs are counted likewise. A percentage is null where the mean size is within the margin. Agreement between methods doesn't show that they're right.", "quantities": [{"quantity": "the largest rise on the whole way from the reactants to the products, any desorption included, in eV", "methods_and_checks": ["Plane-wave PAW DFT on slabs in the DFT code, with no zero-point terms. A learned potential proposed the structures, r²SCAN+rVV10 converged them, and any other method is a single point on those. This sort of step missed our check against measurements. Against 10 barriers from the gas to the dissociation of H₂, CH₄ and NH₃ on elemental metals, derived from experiments, r²SCAN+rVV10 was off by 0.34 eV on average (55% of their mean size), and too low in 9. Of 24 differences over 0.3 eV between those cases, r²SCAN+rVV10 had the right sign in 24, and was off by 0.26 eV (35%) on average. Most of the references are for a rigid face, where ours relaxes. That of H₂ on Ru is on the way in from the gas, where ours is a later saddle. No precursor was checked. RPBE has no dispersion term, so can put a state that dispersion binds, as it does a large adsorbed molecule, far too high. The methods' agreement is therefore also counted without it."], "members": [{"member": "AlMe₂(OiPr) monomer", "note": "No saddle was found. Its own record lists a doubt. Its path starts with one bond already parted, for which no saddle was located.", "r²SCAN+rVV10": 0.0}, {"member": "AlMe₃ monomer", "note": "Its own record lists a doubt.", "r²SCAN+rVV10": 0.01, "rev-vdW-DF2": 0.0, "RPBE": 0.03}]}, {"quantity": "the reaction energy, in eV", "methods_and_checks": ["Plane-wave PAW DFT on slabs in the DFT code, with no zero-point terms. A learned potential proposed the structures, r²SCAN+rVV10 converged them, and any other method is a single point on those. This sort of step missed our check against measurements. Against 10 barriers from the gas to the dissociation of H₂, CH₄ and NH₃ on elemental metals, derived from experiments, r²SCAN+rVV10 was off by 0.34 eV on average (55% of their mean size), and too low in 9. Of 24 differences over 0.3 eV between those cases, r²SCAN+rVV10 had the right sign in 24, and was off by 0.26 eV (35%) on average. Most of the references are for a rigid face, where ours relaxes. That of H₂ on Ru is on the way in from the gas, where ours is a later saddle. No precursor was checked. RPBE has no dispersion term, so can put a state that dispersion binds, as it does a large adsorbed molecule, far too high. The methods' agreement is therefore also counted without it."], "members": [{"member": "AlMe₂(OiPr) monomer", "note": "Its own record lists a doubt.", "r²SCAN+rVV10": -2.87, "rev-vdW-DF2": -2.44, "RPBE": -0.54}, {"member": "AlMe₃ monomer", "note": "Its own record lists a doubt.", "r²SCAN+rVV10": -2.62, "rev-vdW-DF2": -2.23, "RPBE": -0.77}], "agreement": {"margin": 0.03, "all methods but RPBE": {"on_each_member's_sign": {"agree": 2, "disagree": 0}, "on_each_pair's_order": {"agree": 1, "disagree": 0}}, "all methods": {"on_each_member's_sign": {"agree": 2, "disagree": 0}, "on_each_pair's_order": {"agree": 0, "disagree": 1}}, "rev-vdW-DF2 against r²SCAN+rVV10": {"on_each_member's_sign": {"agree": 2, "disagree": 0}, "on_each_pair's_order": {"agree": 1, "disagree": 0}, "mean_difference": 0.41, "mean_absolute_difference_as_percent_of_the_mean_size": 14.9, "mean_absolute_difference_in_changes_between_members_as_percent_of_their_mean_size": 16.0}, "RPBE against r²SCAN+rVV10": {"on_each_member's_sign": {"agree": 2, "disagree": 0}, "on_each_pair's_order": {"agree": 0, "disagree": 1}, "mean_difference": 2.09, "mean_absolute_difference_as_percent_of_the_mean_size": 76.1, "mean_absolute_difference_in_changes_between_members_as_percent_of_their_mean_size": 192.0}}}]}